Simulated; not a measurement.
{"formula": "Li2GeO3", "space_group": "Cmc2_1", "property": "spin–orbit splittings at the band edges", "method": {"name": "r²SCAN with spin–orbit coupling", "program": "dft", "known_error": "In our tests on 11 semiconductors with no atom heavier than tellurium, r²SCAN's split-off energies were typically 5% under the measured ones (in Carrier and Wei, arXiv:cond-mat/0403409), while its gaps are usually too narrow, and its spin splittings have had only one test against measurement (Sakano et al., arXiv:1205.3005)."}, "notes": ["The bands, and so the gap, were made self-consistent with spin–orbit coupling, with no atom moved.", "Coordinates of k are in the reciprocal axes of the conventional cell.", "The remaining notes are on the crystal's structure and ground state.", "The gap in r²SCAN is typically 20 to 30% too narrow, by our tests."], "caution": "The crystal's structure or ground state is in some doubt; see the notes after the results.", "structure": {"cell": {"a": 9.583, "b": 5.449, "c": 4.852}, "sites": [["Li", "8b", 0.1755, 0.158, 0], ["Ge", "4a", 0, 0.3209, 0.4912], ["O", "4a", 0, 0.3655, 0.8621], ["O", "8b", 0.1532, 0.1813, 0.3974]], "relaxed_in": "r²SCAN", "starting_structure": "a measured one from the Crystallography Open Database"}, "values": {"r²SCAN_gap_without_the_coupling_eV": 4.48, "r²SCAN_gap_with_the_coupling_eV": 4.48, "valence_top_at": "near k = (0, 0, 0.46)", "conduction_bottom_at": "Γ", "valence_spin_splitting_meV": 0, "conduction_spin_splitting_meV": 0, "conduction_spin_splitting_coefficient_α_eV_Å": "under 0.05"}, "measured": ["Measured: optical gap 6.0 eV."], "ground_state": {"method": "r²SCAN", "program": "dft", "energy_above_hull_meV_per_atom": 5, "magnetic_order": "none"}, "notes_on_the_results": {"notes": ["Without the coupling, neither edge is a threefold level that lies clear of the other bands, so no split-off energy is given.", "Spins at the valence edge: the band's two branches lie within 1 meV of each other. The edge lies 0.054 Å⁻¹ from the zone-boundary point k = (0, 0, 0.5), where time reversal makes them meet, and 1.3 meV higher than the band there. That is more than the splitting, so the edge has been moved by something else, and no linear coefficient describes it.", "Spins at the conduction edge: the band's two branches lie within 1 meV of each other. Near Γ they have no splitting that is linear in k, or one with a coefficient under 0.05 eV Å. The fit gives about 0.005, which is too small to be resolved here.", "The remaining notes are on the crystal's structure and ground state.", "The crystal lies 5 meV per atom above another structure of this formula, one built by analogy with a form of Li₂SnO₃, in space group C2/c."]}, "run_times": {"this_property": ["r²SCAN+SOC single point with band energies (12 atoms, 96 k-points, with a search for the band edges over many further k-points): 17 s on 16 vCPUs (AMD EPYC)."]}}